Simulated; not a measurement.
{"formula": "SrCaMnSe3", "space_group": "Cmcm", "property": "band gap", "method": {"name": "HSE06, without phonons or spin–orbit coupling", "program": "dft", "known_error": "In our tests on eight chalcogenides of divalent manganese, HSE06 missed the measured gap by 0.3 eV on average, and was about 1 eV too narrow in the one oxide."}, "notes": ["Whether the gap is direct is judged in the zone of the magnetic cell, which is twice as large as the crystal's primitive cell and folds its bands.", "Excitations within a partly filled d shell can absorb light far below this gap.", "The remaining notes are on the crystal's structure and ground state.", "r²SCAN+rVV10 can choose the wrong magnetic order, or give one to a crystal that really has none."], "values": {"band_gap_eV": 2.77, "gap_type": "indirect", "least_direct_gap_eV": 2.83}, "structure": {"cell": {"a": 4.171, "b": 13.65, "c": 11.002}, "sites": [["Sr", "4c", 0, 0.2458, 0.25], ["Ca", "4a", 0, 0, 0], ["Mn", "4c", 0, 0.5268, 0.25], ["Se", "4c", 0, 0.9198, 0.25], ["Se", "8f", 0, 0.3598, 0.5739]], "relaxed_in": "r²SCAN+rVV10", "starting_structure": "a calculated one from the Open Quantum Materials Database"}, "ground_state": {"method": "r²SCAN+rVV10", "program": "dft", "energy_above_hull_meV_per_atom": 58, "band_gap_eV": 1.96, "magnetic_order": "antiferromagnetic"}, "run_times": {"this_property": ["HSE06 single point with band energies (24 atoms, 12 k-points, bands at 9 k-points, spin-polarised): 90 s on 32 vCPUs (AMD EPYC)."]}}